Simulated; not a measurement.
{"formula": "KRu4O8", "space_group": "I4/m", "property": "Bader charges", "method": {"name": "r²SCAN, with Bader's analysis of the density", "program": "our DFT code", "known_error": "In our tests on over 100 crystals, our DFT code's and VASP's mean charges of an element differed by 0.01 e in the median, and by about 0.3 e at most, in perchlorates, where our DFT code's match a calculation with all the electrons."}, "notes": ["Sites are numbered by element in the order of the structure's list, and are given only where an element's atoms differ by 0.05 e or more.", "A Bader charge is not an oxidation state: in a salt it's usually smaller, and in an alloy it also counts how the atoms share the space.", "Our own script averages the atoms' charges, and gives any maximum of the density on a bond between two like atoms of a non-metal or metalloid to those atoms.", "Electrons between the atoms, as in an electride, count as an atom's unless the density has a maximum there.", "The remaining notes are on the crystal's structure and ground state.", "Without a U, r²SCAN can turn an insulating oxide or halide with moments into a metal.", "r²SCAN can give a metal moments that are too large, or that the real one lacks, and can choose the wrong order."], "caution": "The crystal's structure or ground state is in some doubt; see the notes after the results.", "structure": {"cell": {"a": 9.868, "c": 3.157}, "sites": [["K", "2a", 0, 0, 0], ["Ru", "8h", 0.1479, 0.331, 0], ["O", "8h", 0.0457, 0.6593, 0], ["O", "8h", 0.3017, 0.6497, 0]], "relaxed_in": "r²SCAN", "starting_structure": "a measured one from the Crystallography Open Database"}, "values": {"mean_charges_e": {"K": 0.88, "Ru": 1.77, "O": -1.0}, "charges_of_unlike_sites_e": {"O1": -0.96, "O2": -1.04}, "mean_basin_volumes_Å3": {"K": 18.3, "Ru": 11.1, "O": 11.4}}, "ground_state": {"method": "r²SCAN", "program": "our DFT code", "energy_above_hull_meV_per_atom": 0, "magnetic_order": "antiferromagnetic"}, "notes_on_the_results": {"notes": ["The remaining notes are on the crystal's structure and ground state.", "A non-collinear magnetic order, of which none was calculated, is likely to be lower.", "The ground state leaves out spin–orbit coupling, which is strong on Ru, and can change or remove the moments, and with them the order and any gap."]}, "run_times": {"this_property": ["Our DFT code, r²SCAN single point with Bader charges (13 atoms, 648 k-points, spin-polarised): 51 s on 16 vCPUs (AMD EPYC)."]}}